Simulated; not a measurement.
{"material": "amorphous SiO₂/largely crystalline HfO₂ with an oxide layer of 50% Mg and 50% Rb", "family": "dipole layers between amorphous silica and largely crystalline hafnia", "design": {"dopant": "Rb", "codopant": "Mg", "share": 50}, "added_cations_1e14_per_cm2": {"Mg": 3.63, "Rb": 3.63}, "method": "Learned potentials made this structure. NEP89 quenched the two films, and PET-MAD relaxed them, and then, with every mass set to 25 u, melted the middle of the stack at 5000 K, held it at 3200 K for 4.5 ps, cooled it to 1400 K in 9 ps and then to 100 K, and relaxed it. r²SCAN at 500 eV (PAW, Γ point, dipole correction) then relaxed it for up to 12 steps, towards 0.12 eV/Å. Atoms tagged 0 stayed where the potentials put them, and those tagged 2 moved as one body. The undoped stacks' and crystalline oxides' values were calculated beforehand in the DFT code, with the same PAW files. A threshold shift is the vacuum step of a blank, which is the same stack with a layer of HfO₂, less this stack's.", "check_against_measurements": "This method missed its check: for six elements, differences between mean shifts were 0.32 V off, where 0.25 was allowed and predicting no change gives 0.44. That supports a large change's direction, and not its size. The other quantities are unchecked. No measured shift was compared for Rb.", "limits": "There is no silicon channel, gate metal or fixed charge, and the layer was put at the interface by hand. The potentials have no explicit long-range electrostatics. PET-MAD's energies favour large dipoles more than r²SCAN's do, so it probably exaggerates differences between layers. The slab's free faces can set its gap. The melt's height is fixed by an assumed volume for each oxide, which the added thickness mostly repeats.", "note": "This is one small glass. Its step scatters from glass to glass by 0.6 to 1.2 V, depending on the layer, so only the mean of many is a prediction. A state's shares are as the DFT code divides it among the atoms, and another division would give other shares.", "zero_of_the_shifts": "The blank only adds HfO₂ to HfO₂, which should shift nothing, yet its vacuum step lies 0.26 ± 0.05 V from that of the stack with no layer, for an unknown cause. So the zero of these shifts is unsure by about that much, and those from the blank were mostly more negative than the measured ones.", "threshold_shift_of_all_cells_V": {"mean": -1.329, "standard_error": 0.092, "cells": 126, "mean_from_the_stack_with_no_layer": -1.071}, "r2SCAN": {"vacuum_step_hafnia_less_silica_eV": -1.415, "slab_gap_eV": 2.035, "highest_filled_state_shares": {"O": 0.94, "Si": 0.03, "Hf": 0.0, "Rb": 0.02, "Mg": 0.0}, "lowest_empty_state_shares": {"O": 0.49, "Si": 0.01, "Hf": 0.34, "Rb": 0.03, "Mg": 0.13}, "threshold_shift_V": -0.23, "largest_force_left_eV_per_angstrom": 0.111, "dopants": {"Mg": {"effective_coordination_number": 3.8, "oxygen_bond_angstrom": 1.97, "share_of_its_oxygens_on_Si": 0.08, "share_of_its_oxygens_on_Hf": 0.92}, "Rb": {"effective_coordination_number": 5.94, "oxygen_bond_angstrom": 2.888, "share_of_its_oxygens_on_Si": 0.5, "share_of_its_oxygens_on_Hf": 0.54}}, "Si_O_Si_bridges": 45, "oxygens_on_one_Si": 6, "O_O_bonds": 0}, "structure_from_the_learned_potentials": {"cell_angstrom": [10.5, 10.5, 29.0], "elements": "O O O O O O Si Si Si O O O Si O Si Si Si Si O O O O O Si O O O Si O O Si O O O Si O O O Si O O Si O O O O O Si Si O Si O O O O O Si O O Si O Si O Si Si Si O O Si O O O O Hf Hf O Hf Hf O O Hf O O O Hf O O O O O O O Hf O Hf O O O O O Hf Hf O O O Hf Hf Hf O Hf O Hf O O O Hf O Hf O O O O O Hf O O O O O Hf O O Hf O Hf O O O Hf O O Hf Hf O Rb O Mg Rb Rb O O Rb Mg Mg Mg O O O", "tags": "11001100000011010001100001110101101101101100000100001011100001010101011112222112122221212122212121222122211211112112121221211112221211111111221211111111111111", "positions_angstrom": [[0.707, 5.5, 12.339], [2.378, 7.475, 12.606], [2.245, 6.961, 6.118], [9.739, 0.756, 5.331], [10.26, 1.217, 10.66], [6.124, 10.402, 10.744], [4.377, 3.445, 6.899], [8.325, 4.834, 6.679], [2.793, 5.748, 7.046], [3.972, 4.904, 6.267], [1.731, 2.239, 8.969], [9.006, 8.667, 5.659], [5.693, 9.369, 14.11], [8.557, 0.92, 16.311], [6.05, 4.673, 8.907], [6.219, 0.896, 12.027], [5.438, 9.182, 6.735], [8.047, 7.608, 6.456], [8.058, 1.578, 7.102], [2.999, 9.993, 12.103], [2.95, 5.612, 10.798], [2.16, 9.079, 7.868], [0.265, 2.458, 6.907], [9.608, 6.411, 8.69], [4.755, 3.789, 8.459], [6.923, 4.035, 10.138], [4.023, 7.958, 10.61], [10.13, 10.062, 11.054], [3.973, 8.956, 6.06], [8.728, 4.338, 12.078], [6.451, 1.424, 6.979], [7.261, 2.121, 11.932], [4.672, 1.493, 12.204], [10.213, 9.863, 7.538], [10.072, 4.888, 11.317], [0.346, 3.711, 10.565], [1.187, 9.284, 5.46], [5.459, 6.018, 9.627], [3.388, 0.875, 11.359], [9.506, 5.06, 7.792], [9.519, 6.009, 10.262], [2.329, 5.859, 12.298], [5.422, 9.258, 8.378], [1.712, 4.614, 7.518], [3.032, 2.526, 6.785], [6.487, 8.022, 6.329], [5.645, 2.652, 6.267], [3.914, 6.518, 9.845], [9.346, 2.083, 6.241], [3.34, 6.514, 8.358], [2.411, 8.58, 6.332], [6.914, 4.845, 7.526], [6.581, 10.474, 13.304], [8.411, 7.38, 8.065], [0.787, 9.458, 9.999], [8.735, 9.472, 10.633], [0.958, 2.223, 10.384], [0.404, 7.352, 8.461], [8.251, 6.157, 5.742], [1.647, 2.975, 7.54], [6.047, 0.08, 6.176], [3.533, 8.48, 12.085], [5.942, 1.275, 8.512], [7.201, 3.752, 11.737], [10.173, 9.781, 5.917], [5.308, 0.062, 9.348], [8.738, 3.546, 5.758], [6.626, 8.372, 14.939], [0.667, 8.96, 8.482], [3.824, 0.517, 9.839], [0.021, 9.914, 12.589], [2.171, 1.927, 11.469], [4.855, 8.442, 13.038], [2.037, 4.419, 22.137], [9.034, 4.413, 22.143], [0.285, 0.278, 21.845], [0.29, 7.003, 23.238], [7.16, 7.811, 19.613], [5.704, 5.492, 15.643], [7.288, 5.528, 21.858], [6.841, 7.019, 16.424], [7.288, 0.279, 21.852], [5.539, 5.859, 23.669], [0.269, 3.0, 21.654], [3.786, 1.75, 23.238], [5.67, 9.413, 20.052], [2.035, 0.61, 23.655], [0.361, 6.858, 18.145], [5.534, 3.047, 23.622], [5.402, 6.884, 20.096], [2.045, 8.303, 23.601], [3.804, 8.252, 21.65], [0.281, 1.751, 23.237], [8.837, 9.39, 20.006], [3.795, 7.005, 23.237], [7.978, 3.74, 17.538], [9.041, 8.3, 23.615], [6.121, 4.346, 12.77], [2.041, 5.863, 23.661], [2.028, 3.05, 23.604], [5.54, 9.665, 22.133], [10.499, 8.257, 19.524], [9.037, 0.605, 23.663], [3.789, 0.279, 21.843], [5.545, 8.301, 23.613], [4.901, 5.575, 18.641], [2.107, 3.149, 17.124], [5.54, 4.414, 22.146], [5.704, 2.517, 15.122], [1.855, 10.346, 17.744], [3.771, 9.915, 18.167], [4.808, 4.304, 14.392], [5.531, 0.604, 23.661], [6.67, 1.516, 18.135], [3.551, 4.148, 17.985], [7.284, 1.751, 23.245], [2.29, 1.145, 16.291], [9.036, 9.664, 22.136], [4.926, 7.424, 17.423], [9.043, 5.857, 23.667], [3.794, 3.0, 21.657], [10.386, 9.745, 18.016], [3.792, 5.527, 21.853], [8.481, 10.498, 18.151], [8.9, 1.536, 19.415], [4.651, 10.13, 15.091], [8.708, 6.342, 16.331], [9.027, 3.048, 23.621], [7.282, 2.998, 21.66], [2.038, 9.669, 22.13], [7.442, 8.762, 17.791], [0.286, 5.526, 21.852], [3.957, 8.386, 19.548], [6.995, 6.081, 18.295], [7.503, 3.047, 19.472], [9.124, 4.165, 19.901], [0.462, 4.233, 17.423], [3.218, 3.348, 15.341], [9.311, 5.493, 18.04], [5.755, 4.1, 19.861], [0.284, 8.25, 21.652], [7.292, 7.005, 23.244], [7.2, 2.303, 16.434], [7.294, 8.249, 21.655], [4.321, 1.675, 19.478], [2.147, 8.591, 16.617], [0.036, 2.544, 19.686], [7.16, 7.608, 11.316], [10.498, 8.113, 14.534], [3.273, 5.16, 13.371], [3.117, 6.599, 19.036], [10.242, 1.717, 13.759], [4.088, 8.926, 16.504], [3.934, 1.466, 15.216], [2.087, 6.824, 17.434], [1.557, 1.813, 18.661], [8.984, 6.852, 19.681], [1.929, 9.212, 19.868]]}, "structure_after_r2SCAN": {"cell_angstrom": [10.5, 10.5, 29.0], "elements": "O O O O O O Si Si Si O O O Si O Si Si Si Si O O O O O Si O O O Si O O Si O O O Si O O O Si O O Si O O O O O Si Si O Si O O O O O Si O O Si O Si O Si Si Si O O Si O O O O Hf Hf O Hf Hf O O Hf O O O Hf O O O O O O O Hf O Hf O O O O O Hf Hf O O O Hf Hf Hf O Hf O Hf O O O Hf O Hf O O O O O Hf O O O O O Hf O O Hf O Hf O O O Hf O O Hf Hf O Rb O Mg Rb Rb O O Rb Mg Mg Mg O O O", "tags": "11001100000011010001100001110101101101101100000100001011100001010101011112222112122221212122212121222122211211112112121221211112221211111111221211111111111111", "positions_angstrom": [[0.693, 5.499, 12.322], [2.385, 7.458, 12.591], [2.245, 6.961, 6.118], [9.739, 0.756, 5.331], [10.274, 1.206, 10.683], [6.148, 10.386, 10.71], [4.377, 3.445, 6.899], [8.325, 4.834, 6.679], [2.793, 5.748, 7.046], [3.972, 4.904, 6.267], [1.731, 2.239, 8.969], [9.006, 8.667, 5.659], [5.892, 9.135, 13.876], [8.672, 0.399, 15.812], [6.05, 4.673, 8.907], [6.259, 0.838, 12.007], [5.438, 9.182, 6.735], [8.047, 7.608, 6.456], [8.058, 1.578, 7.102], [2.93, 9.975, 12.121], [2.99, 5.582, 10.826], [2.16, 9.079, 7.868], [0.265, 2.458, 6.907], [9.608, 6.411, 8.69], [4.755, 3.789, 8.459], [6.939, 4.002, 10.099], [3.911, 7.989, 10.5], [10.02, 10.011, 10.867], [3.973, 8.956, 6.06], [8.713, 4.313, 12.053], [6.451, 1.424, 6.979], [7.251, 2.094, 11.903], [4.676, 1.35, 12.277], [10.213, 9.863, 7.538], [10.064, 4.866, 11.309], [0.356, 3.699, 10.565], [1.187, 9.284, 5.46], [5.46, 6.012, 9.643], [3.377, 0.833, 11.356], [9.506, 5.06, 7.792], [9.52, 5.993, 10.257], [2.317, 5.844, 12.302], [5.422, 9.258, 8.378], [1.712, 4.614, 7.518], [3.032, 2.526, 6.785], [6.487, 8.022, 6.329], [5.645, 2.652, 6.267], [3.908, 6.504, 9.839], [9.346, 2.083, 6.241], [3.34, 6.514, 8.358], [2.411, 8.58, 6.332], [6.914, 4.845, 7.526], [6.754, 10.337, 13.179], [8.411, 7.38, 8.065], [0.863, 9.484, 9.988], [8.77, 9.514, 10.068], [0.959, 2.209, 10.381], [0.404, 7.352, 8.461], [8.251, 6.157, 5.742], [1.647, 2.975, 7.54], [6.047, 0.08, 6.176], [3.492, 8.467, 11.997], [5.942, 1.275, 8.512], [7.204, 3.722, 11.691], [10.173, 9.781, 5.917], [5.319, 0.056, 9.334], [8.738, 3.546, 5.758], [6.8, 7.951, 14.455], [0.667, 8.96, 8.482], [3.841, 0.501, 9.85], [-0.337, 9.707, 12.417], [2.198, 1.924, 11.455], [4.903, 8.402, 12.799], [2.088, 3.846, 21.585], [9.085, 3.84, 21.591], [0.336, -0.295, 21.294], [0.342, 6.43, 22.687], [7.179, 7.253, 19.081], [5.462, 5.062, 15.7], [7.34, 4.955, 21.307], [6.967, 6.626, 15.997], [7.34, -0.294, 21.3], [5.591, 5.286, 23.118], [0.321, 2.426, 21.103], [3.838, 1.177, 22.686], [5.747, 8.837, 19.506], [2.086, 0.037, 23.104], [0.377, 6.338, 17.539], [5.585, 2.474, 23.071], [5.437, 6.262, 19.526], [2.097, 7.73, 23.05], [3.856, 7.679, 21.098], [0.333, 1.178, 22.686], [8.903, 8.861, 19.472], [3.846, 6.432, 22.686], [8.011, 3.18, 16.999], [9.092, 7.727, 23.064], [6.078, 4.296, 12.688], [2.092, 5.29, 23.11], [2.08, 2.476, 23.053], [5.592, 9.092, 21.582], [10.545, 7.713, 18.964], [9.088, 0.032, 23.111], [3.841, -0.294, 21.292], [5.596, 7.728, 23.061], [5.011, 4.991, 17.964], [2.142, 2.59, 16.69], [5.591, 3.841, 21.594], [5.687, 2.225, 14.782], [1.915, 9.843, 17.259], [3.792, 9.44, 17.749], [4.716, 4.007, 14.219], [5.583, 0.031, 23.109], [6.768, 0.931, 17.631], [3.652, 3.467, 17.516], [7.336, 1.178, 22.693], [2.341, 0.646, 15.786], [9.087, 9.091, 21.584], [5.228, 7.211, 17.108], [9.095, 5.284, 23.115], [3.846, 2.427, 21.105], [10.462, 9.211, 17.459], [3.844, 4.954, 21.302], [8.582, 9.992, 17.657], [9.02, 1.019, 18.902], [4.952, 9.867, 14.958], [8.732, 5.773, 15.787], [9.079, 2.475, 23.069], [7.334, 2.425, 21.108], [2.09, 9.096, 21.578], [7.68, 8.191, 17.244], [0.338, 4.952, 21.301], [4.036, 7.787, 18.979], [7.135, 5.549, 17.791], [7.554, 2.477, 18.947], [9.136, 3.644, 19.377], [0.461, 3.59, 17.137], [3.121, 2.893, 14.846], [9.315, 4.968, 17.556], [5.835, 3.555, 19.278], [0.336, 7.677, 21.101], [7.344, 6.432, 22.693], [7.25, 1.734, 15.929], [7.346, 7.676, 21.103], [4.426, 1.131, 18.957], [2.278, 8.152, 16.05], [0.1, 2.133, 19.066], [7.297, 7.746, 11.094], [10.276, 7.972, 14.364], [3.202, 5.139, 13.425], [3.236, 6.045, 18.214], [10.568, 1.396, 13.711], [4.206, 8.519, 16.103], [3.982, 1.075, 14.7], [2.067, 6.382, 16.747], [1.643, 1.239, 18.2], [9.055, 6.32, 19.182], [1.966, 8.58, 19.318]]}, "run_times": ["melt and quench of 2 cells with the learned potential PET-MAD, 64 runs (158 atoms): 4,064 to 5,571 s each on 4 vCPUs (AMD EPYC).", "r²SCAN relaxation, 126 runs (158 atoms): 115 to 1,168 s each on 16 vCPUs (AMD EPYC, Intel Xeon).", "HSE06 single point, 4 runs (158 atoms): 514 to 966 s each on 16 vCPUs (AMD EPYC, Intel Xeon)."]}